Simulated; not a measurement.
{"formula": "RbInI3", "space_group": "P-1", "property": "refractive index and optical absorption", "method": {"name": "r²SCAN+rVV10 by independent particles, moved to HSE06's gap, without excitons, local fields, phonons or spin–orbit coupling", "program": "dft", "known_error": "In our tests on 54 crystals with direct gaps over 1.2 eV, it missed the refractive index measured below the gap by 3% on average, while Abbe numbers were about a quarter too high, and absorption near the edge was often only half the measured."}, "notes": ["If p, d or f levels of I form a band edge, spin–orbit coupling mixes them, which can shrink the spread between polarisations.", "The onsets share the error of HSE06's gap. In our tests on 31 oxides and halides of Zn, Cd, Ga, In, Ge, Sn or Sb, HSE06's gap was nearly always narrower than the measured one, by 0.55 eV on average.", "Coordinates of k are in the reciprocal axes of the conventional cell.", "The remaining notes are on the crystal's structure and ground state.", "The gap of a halide in r²SCAN+rVV10 is typically 25 to 35% too narrow, by our tests.", "With spin–orbit coupling a gap in r²SCAN+rVV10 is usually too narrow, so it needn't be nearer the real one than the gap without."], "caution": "Some of these results are doubtful; see the notes after them.", "values": {"refractive_index_at_long_wavelengths": 1.99, "electronic_permittivity": 3.97, "refractive_index_at_589_nm": 2.11, "refractive_index_at_589_nm_by_polarisation": {"at 16° from b": 2.07, "at 36° from c": 2.1, "at 54° from c": 2.16}, "birefringence_at_long_wavelengths": 0.03, "birefringence_at_589_nm": 0.088, "abbe_number": 9.7, "onset_of_direct_absorption_at_1_per_μm_eV": 2.95, "onset_above_band_gap_eV": 0.02, "onset_of_direct_absorption_at_10_per_μm_eV": 3.3, "direct_absorption_at_589_nm_per_μm": 0, "efficiency_of_an_ideal_solar_cell_0.5_μm_thick_by_direct_absorption_percent": 5.1}, "structure": {"cell": {"a": 7.399, "b": 8.289, "c": 9.186, "alpha": 104.46, "beta": 97.33, "gamma": 118.83}, "sites": [["Rb", "2i", 0.1332, 0.2751, 0.3189], ["In", "2i", 0.328, 0.4012, 0.8653], ["I", "2i", 0.0793, 0.8045, 0.1007], ["I", "2i", 0.3275, 0.6555, 0.7129], ["I", "2i", 0.3564, 0.1377, 0.6255]], "relaxed_in": "r²SCAN+rVV10", "starting_structure": "a guess, made by putting other elements into another crystal's structure, and relaxing or resizing it with learned potentials"}, "ground_state": {"method": "r²SCAN+rVV10", "program": "dft", "energy_above_hull_meV_per_atom": 0, "magnetic_order": "none"}, "notes_on_the_results": {"notes": ["Every transition is moved up by 0.46 eV, which makes the least direct gap 2.94 eV, as in HSE06. That is also its band gap.", "The transition across r²SCAN+rVV10's least direct gap, at the zone-boundary point k = (0, 0, 0.5), is allowed: its Kane energy 2|p|²/m is 1.46 eV, as a mean over polarisations.", "Some polarisation reaches 1 per μm at 2.94 eV, and at 3.38 eV all of them do, a spread of 0.45 eV. The first polarisation lies at 50° from c and the last at 32° from b, 88° apart.", "Up to 10 eV, the mean ε₂, smoothed by 0.1 eV, has peaks of 3.4 at 3.5 eV, 3.0 at 4.7 eV, 4.5 at 5.5 eV and 5.6 at 7.4 eV.", "Sunlight (AM1.5G) offers 2.2 mA/cm² above the band gap of 2.94 eV, of which a film 500 nm thick on a mirror, with no reflection at its front, absorbs 2.1. With only the radiative loss of a perfect absorber with that gap, a film's efficiency would be 5.1%.", "Spin–orbit coupling, which is left out, narrows the least direct gap by 0.13 eV, and may move the onsets by as much.", "The remaining notes are on the crystal's structure and ground state.", "Learned potentials relaxed some other structures of this formula and put them higher, and DFT didn't calculate them, so one may still be lower."]}, "run_times": {"this_property": ["HSE06 single point with band energies (10 atoms, 3×3×3 k-mesh, bands at 8 k-points): 27 s on 32 vCPUs (Intel Xeon).", "r²SCAN+rVV10 single point with independent-particle optics (10 atoms, 48 k-points, 148 bands, k·p interpolation between the k-points): 58 s on 16 vCPUs (Intel Xeon).", "r²SCAN+rVV10 single point with independent-particle optics (10 atoms, 48 k-points, 1 k-point for the optics, 24 empty bands): 22 s on 16 vCPUs (Intel Xeon).", "Together these used 36 vCPU-minutes."]}}